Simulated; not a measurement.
{"formula": "Lu2O3", "space_group": "Ia-3", "property": "point defect", "of": {"defect": "C on O's site"}, "method": {"name": "r²SCAN supercell at one k-point, searched from several starting structures in PBEsol, corrected for its size, and set against HSE06's band edges", "program": "VASP 6.6.1, with our DFT code for the band edges and the permittivity, and pydefect 0.10.1 for the correction", "known_error": "Twenty-four acceptors' levels were 0.26 eV from measured ones on average, and mostly too deep; formation energies were 0.5 eV off for Schottky and Frenkel pairs, nearly all in halides, and a like calculation of neutral oxygen vacancies was 0.8 eV off."}, "notes": ["The remaining notes are on the crystal's structure and ground state.", "The gap in r²SCAN is typically 20 to 30% too narrow, by our tests."], "caution": "Some of these results are doubtful; see the notes after them.", "values": {"stable_charges": null, "transition_levels": null, "formation_energy_with_fermi_level_at_valence_band_top_eV": null, "formation_energy_with_fermi_level_in_mid_gap_eV": null}, "structure": {"cell": {"a": 10.359}, "sites": [["Lu", "8a", 0, 0, 0], ["Lu", "24d", 0.2831, 0, 0.25], ["O", "48e", 0.0975, 0.1417, 0.6299]], "relaxed_in": "r²SCAN", "starting_structure": "a calculated one from the Materials Project"}, "ground_state": {"method": "r²SCAN", "program": "our DFT code", "energy_above_hull_meV_per_atom": 0, "magnetic_order": "none"}, "notes_on_the_results": {"notes": ["Charges from +4 to −2 were calculated, in a supercell of 80 atoms whose images lie 10.4 Å apart. There, at one mean-value k-point, away from Γ, VASP relaxed 62 defect structures with PBEsol, and then, with r²SCAN, the best at each charge that the defect held. A relaxation stops, often at its first step in the second functional, once it is predicted to gain under 4 meV more in the first or 8 meV in the second, and that gain is counted. One that runs out of steps may have up to 50 meV left. The size correction (after Kumagai and Oba) uses a static permittivity of 12.6.", "The band edges are HSE06's, by our DFT code, 5.4 eV apart. Aligned by the mean electrostatic potential, HSE06's valence-band top lies 0.98 eV below r²SCAN's, and its conduction-band bottom 0.27 eV above r²SCAN's, whose gap is 4.10 eV with the supercell's settings. Unless it is said below, a deep level stays put while those edges move, so its depth changes by that edge's shift.", "The defect's levels aren't settled, since r²SCAN puts Lu's 4f levels so high that they make much of the valence-band top, and would take a hole that belongs elsewhere.", "What follows is what came out all the same, and none of it is settled. As the Fermi level rises through the gap, the defect's charge goes from +4 to +3, then +2, then 0, then −1, then −2. (+4/+3) lies 2.14 eV above the valence-band top and 3.21 eV below the conduction-band bottom. (+3/+2) lies 2.18 eV above the valence-band top and 3.18 eV below the conduction-band bottom. (+2/0) lies 2.71 eV above the valence-band top and 2.65 eV below the conduction-band bottom. It takes more than one electron at once (negative U), and there the charge +1 lies 0.21 eV higher. (0/−1) lies 3.23 eV above the valence-band top and 2.13 eV below the conduction-band bottom. (−1/−2) lies 4.07 eV above the valence-band top and 1.29 eV below the conduction-band bottom.", "At a charge of −2, it has 4 Lu at 2.16 to 2.26 Å, where O had 4 Lu at 2.19 to 2.29 Å. At a charge of −1, with one unpaired electron and 56% of the atoms' spin on one C, it has 4 Lu at 2.22 to 2.29 Å, where O had 4 Lu at 2.19 to 2.29 Å. At a charge of 0, with two unpaired electrons and 57% of the atoms' spin on one C, it has 4 Lu at 2.25 to 2.42 Å, where O had 4 Lu at 2.19 to 2.29 Å. At a charge of +2, with two unpaired electrons and 54% of the atoms' spin on one C, it has 1 O at 1.34 Å and 1 Lu at 2.34 Å, where O had 4 Lu at 2.19 to 2.29 Å (of which 3 Lu are now 2.53 to 3.49 Å away), and lies 1.1 Å off the site, and one O atom has moved 0.7 Å towards the defect's site. At a charge of +3, with one unpaired electron and 61% of the atoms' spin on one C, it has 2 O at 1.42 Å, where O had 4 Lu at 2.19 to 2.29 Å (of which 4 Lu are now 2.49 to 4.54 Å away), and lies 2.1 Å off the site.", "Formation energy, not settled: 3.58 eV with the Fermi level in mid-gap (−6.10 eV at the valence-band top and 0.23 eV at the conduction-band bottom), under the conditions of growth that favour the defect most, with chemical potentials, counted from the elements at 0 K, of −0.03 eV for C and −5.63 eV for O, in equilibrium with solid Lu₄C₇ from the Materials Project and solid Lu₂CO (structure by analogy). Where the energy is below zero, the defect would form until it had moved the Fermi level.", "At a charge of +1 the defect can capture an electron from the conduction-band bottom, which frees 2.85 eV. Its luminescence isn't settled, since with the atoms held the charge of 0 didn't stay on the defect, so these numbers are only for information. The atoms then move, by 6.3 amu^½ Å in mass-weighted distance, and give 3.14 eV to phonons, which is more than that, so it gives off no light. Of that relaxation, 0.23 eV is the correction for the cell's size, mostly for the ions' polarisation beyond it. The motion and its forces are only those within the cell. By the forces that set off that motion, the phonons' mean energy is 5 meV, and so the Huang–Rhys factor is 656. The two states' parabolas cross 0.01 eV up, which is the classical barrier to capture without light. Any error in HSE06's gap passes into these energies. This capture is at the level (+1/0), 2.50 eV above the valence-band top and 2.85 eV below the conduction-band bottom. That isn't among the levels above, since the state at a charge of +1 misses being stable by 0.21 eV where it comes nearest. In that state, with one unpaired electron and 54% of the atoms' spin on one C, it has 1 O at 1.46 Å and 2 Lu at 2.32 to 2.43 Å, where O had 4 Lu at 2.19 to 2.29 Å (of which 2 Lu are now 2.49 to 3.57 Å away), and lies 1.2 Å off the site.", "No charge more positive than +4 was calculated, though it may reach one, so a level may be missing, and the formation energy too high. Each charge's spin was chosen at a k-point that splits degenerate levels, and in PBEsol unless another came close there, so a higher one may be the true one. At a charge of +3 it has moved so far that it is really an interstitial beside a vacancy. Only the nearest neighbours are listed, so longer bonds may be left out.", "The remaining notes are on the crystal's structure and ground state.", "Only estimates put some other structures of this formula higher, so one may still be lower. They rest partly on a stored DFT result in our DFT code's r²SCAN+rVV10, shifted by a fit to the scale of our DFT code's r²SCAN, and partly on a structure that a learned potential relaxed, and DFT didn't."]}, "run_times": {"this_property": ["Our DFT code, r²SCAN single point (40 atoms, 3×3×3 k-mesh): 17 s on 4 vCPUs (AMD EPYC).", "Our DFT code, HSE06 single point with band energies (40 atoms, 3×3×3 k-mesh, bands at 3 k-points): 3.6 min on 32 vCPUs (AMD EPYC).", "Our DFT code, r²SCAN single point with band energies (40 atoms, 32 k-points, bands at 4 k-points): 18 s on 4 vCPUs (AMD EPYC).", "Our DFT code, r²SCAN DFPT Γ-point phonons, permittivity and Born charges with their ground state (40 atoms, 3×3×3 k-mesh, further k-points of its own for the field's response): 3.4 min on 16 vCPUs (AMD EPYC).", "pydefect, finite-size charge corrections, 61 runs: 2 to 5 s each on 4 vCPUs, summing to 2.7 min.", "Its runs, timed or not, include those on the perfect crystal, and any on an element, but not those behind its hull of competing phases."]}}